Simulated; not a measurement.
{"formula": "FrCuF5", "space_group": "Immm", "property": "relaxed structure and formation energy", "method": {"name": "r²SCAN", "program": "dft", "known_error": "On oxides and halides in our tests, it missed measured formation enthalpies by 0.07 eV per atom and volumes by 1% on average."}, "notes": ["A learned potential took the relaxation's first steps, and DFT finished it. No distortion of lower symmetry was looked for, except any that an order of spins or orbitals brings, so the crystal may be unstable against one.", "The values with spin–orbit coupling rest on a further run, with no atom moved and the spins started along c. All the others leave it out.", "The hull is built from a list of measured and predicted phases of these elements, in the same method. Most of those were relaxed by a learned potential and then loosely by DFT, which in a few left the potential's cell as it was.", "A label such as F1 counts that element's sites, in the structure's order.", "The formation energy is relative to bcc Fr (a calculated form, as the solid has never been made), fcc Cu and F₂ molecules.", "Our list of phases has no other structure of this formula, so none was compared.", "Nearly all the compounds of Fr from which the hull is built are copies of like elements' compounds, so a missing competing phase is likelier than usual.", "Francium has no stable isotope, so this crystal is radioactive.", "Its gap is called direct or indirect in the zone of the magnetic cell, which is twice as large as the crystal's primitive cell and folds its bands.", "r²SCAN can choose the wrong magnetic order, or give one to a crystal that really has none."], "caution": "Some of these results are doubtful; see the notes after them.", "values": {"formation_energy_eV_per_atom": -1.876, "energy_above_hull_meV_per_atom": 4, "band_gap_eV": 0.69, "gap_is_direct": false, "least_direct_gap_eV": 0.79, "density_g_per_cm3": 5.36, "volume_Å3_per_atom": 16.9, "magnetic_order": "antiferromagnetic", "kind_of_order_is_decided_in_this_method": true, "net_moment_μB_per_formula_unit": 0.0, "formation_energy_with_spin_orbit_eV_per_atom": -1.877, "band_gap_with_spin_orbit_eV": 0.69, "dimensions_of_bonding": 3, "is_polar": false, "nearest_neighbours_Å": {"Cu–F": 1.76, "Fr–F": 3.25}, "neighbours": {"Fr": "14 F (8 at 3.25, 4 at 3.28 and 2 at 3.53 Å)", "Cu": "6 F (4 at 1.76 and 2 at 1.96 Å) [CuF₆ octahedron, uneven bonds]", "F1": "2 Cu at 1.96 Å (180° apart) and 2 Fr at 3.53 Å", "F2": "1 Cu at 1.76 Å and 3 Fr (2 at 3.25 and 1 at 3.28 Å)"}, "shortest_distances_of_other_pairs_Å": {"Fr–Fr": 3.93, "Cu–Cu": 3.93}, "lowest_mixture_of_other_formulas": [{"formula": "Fr2CuF6", "space_group": "I4/mmm", "share_of_atoms": 0.643, "formation_energy_eV_per_atom": -2.181, "structure_is_by_analogy": true}, {"formula": "CuF3", "space_group": "R-3c", "share_of_atoms": 0.286, "formation_energy_eV_per_atom": -1.662, "structure_is_from": "our own calculations"}, {"formula": "F2", "space_group": "C2/c", "share_of_atoms": 0.071, "formation_energy_eV_per_atom": -0.048, "structure_is_from": "the Materials Project"}], "energy_above_that_mixture_meV_per_atom": 4}, "structure": {"cell": {"a": 3.929, "b": 7.058, "c": 8.531}, "sites": [["Fr", "2a", 0, 0, 0], ["Cu", "2c", 0.5, 0.5, 0], ["F", "2d", 0.5, 0, 0.5], ["F", "8l", 0, 0.1772, 0.355]], "relaxed_in": "r²SCAN", "before_relaxation": {"source": "a guess, made by putting other elements into another crystal's structure, with its cell estimated from like compounds, by learned potentials and a fit to DFT's volumes", "space_group": "Immm", "cell": {"a": 3.948, "b": 6.953, "c": 8.605}, "sites": [["Fr", "2a", 0, 0, 0], ["Cu", "2c", 0.5, 0.5, 0], ["F", "2d", 0.5, 0, 0.5], ["F", "8l", 0, 0.1813, 0.3547]]}}, "notes_on_the_results": {"notes": ["Through its 6 F, Cu shares corners with 2 Cu (Cu–F–Cu 180°). That count leaves out Fr.", "The relaxed crystal is itself among the listed phases, one built by analogy with a form of CsCuF₅.", "Without a U, the gap in r²SCAN of a compound with moments on an open d shell can be several times too narrow."]}, "run_times": {"relaxation_and_ground_state": ["The learned potential PET-MAD, first guess at the structure, which DFT may not use (7 atoms): 12 s on 4 vCPUs (AMD EPYC).", "r²SCAN single point, 11 runs: from 10 s (7 atoms, 160 k-points, light settings) to 56 s (14 atoms, 80 k-points, spin-polarised, light settings) on 4 vCPUs (Intel Xeon), summing to 5.4 min.", "r²SCAN single point, 3 runs (14 atoms, spin-polarised): from 19 s (96 k-points, light settings) to 81 s (432 k-points) on 16 vCPUs (Intel Xeon), summing to 2.0 min.", "r²SCAN relaxation, 3 runs (7 atoms, 360 k-points): from 12 s (2 steps) to 93 s (spin-polarised, 8 steps) on 16 vCPUs (Intel Xeon), summing to 2.3 min.", "r²SCAN single point with band energies, 5 runs (14 atoms, spin-polarised): from 18 s (60 k-points, bands at 12 k-points) to 72 s (432 k-points, bands at 15 k-points) on 16 vCPUs, summing to 4.4 min.", "r²SCAN+SOC single point with band energies (14 atoms, 60 k-points, bands at 12 k-points): 2.2 min on 16 vCPUs (Intel Xeon).", "Together these used 3.3 vCPU-hours."]}}